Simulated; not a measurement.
{"formula": "MgHf4In5", "space_group": "P4/mmm", "property": "plasma frequency and Fermi velocity", "method": {"name": "r²SCAN", "program": "The DFT code and BoltzTraP2 26.3.1", "known_error": "In our tests on 28 metals, its plasma frequencies missed the measured ones by 13% in the median and were mostly too high, most of all in the magnets Fe and FeSn, at 1.7 and 2.6 times the measured."}, "notes": ["BoltzTraP2 interpolated the bands from 638 irreducible k-points. The sums over the Fermi surface are at 300 K, without spin–orbit coupling. The plasma frequency is Drude's, unscreened. All electrons are taken to have one mean free path λ, which isn't calculated. Correlations that make electrons heavier are left out."], "structure": {"cell": {"a": 3.108, "c": 22.295}, "sites": [["Mg", "1a", 0, 0, 0], ["Hf", "2g", 0, 0, 0.2022], ["Hf", "2g", 0, 0, 0.3994], ["In", "1d", 0.5, 0.5, 0.5], ["In", "2h", 0.5, 0.5, 0.1017], ["In", "2h", 0.5, 0.5, 0.3011]], "relaxed_in": "r²SCAN", "starting_structure": "a calculated one from the Alexandria database"}, "values": {"plasma_frequency_eV": 4.31, "rms_fermi_velocity_1e5_m_per_s": 5.72, "resistivity_times_mean_free_path_1e-16_ohm_m2": 16.3, "lowest_plasma_frequency_eV": 2.83, "highest_plasma_frequency_eV": 4.88, "resistivity_times_mean_free_path_along_best_axis_1e-16_ohm_m2": 12.9, "resistivity_times_mean_free_path_along_worst_axis_1e-16_ohm_m2": 35.1}, "ground_state": {"method": "r²SCAN", "program": "dft", "energy_above_hull_meV_per_atom": 35, "magnetic_order": "none"}, "notes_on_the_results": {"notes": ["The plasma frequency is 4.88 eV in the ab plane and 2.83 along c, with a root mean square of 4.31. On their own k-mesh, these sums have 0.47 states per eV and atom at the Fermi level.", "The resistivity times λ is 12.9 × 10⁻¹⁶ Ω m² in the ab plane and 35.1 along c, with a harmonic mean of 16.3."]}, "run_times": {"this_property": ["r²SCAN single point with band energies (10 atoms, 200 k-points, bands at 63 k-points): 35 s on 4 vCPUs (Intel Xeon).", "r²SCAN single point with band energies, 6 runs (10 atoms, 200 k-points): from 9 s (bands at 108 k-points) to 20 s (bands at 638 k-points) on 16 vCPUs (AMD EPYC), summing to 95 s.", "BoltzTraP2, band interpolation and Boltzmann transport, 4 runs (10 atoms, 9 bands): from 7 s (63 irreducible k-points) to 10 s (638 irreducible k-points) on 4 vCPUs (Intel Xeon), summing to 31 s.", "Together these used 30 vCPU-minutes."]}}